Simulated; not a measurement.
{"formula": "Y5Cu4Al", "space_group": "P4/mmm", "property": "Bader charges", "method": {"name": "r²SCAN, with Bader's analysis of the density", "program": "our DFT code", "known_error": "In our tests on over 100 crystals, our DFT code's and VASP's mean charges of an element differed by 0.01 e in the median, and by about 0.3 e at most, in perchlorates, where our DFT code's match a calculation with all the electrons."}, "notes": ["Sites are numbered by element in the order of the structure's list, and are given only where an element's atoms differ by 0.05 e or more.", "A Bader charge is not an oxidation state: in a salt it's usually smaller, and in an alloy it also counts how the atoms share the space.", "Our own script averages the atoms' charges, and gives any maximum of the density on a bond between two like atoms of a non-metal or metalloid to those atoms.", "Electrons between the atoms, as in an electride, count as an atom's unless the density has a maximum there."], "structure": {"cell": {"a": 3.474, "c": 17.68}, "sites": [["Y", "1a", 0, 0, 0], ["Y", "2g", 0, 0, 0.196], ["Y", "2g", 0, 0, 0.3912], ["Cu", "2h", 0.5, 0.5, 0.0965], ["Cu", "2h", 0.5, 0.5, 0.2953], ["Al", "1d", 0.5, 0.5, 0.5]], "relaxed_in": "r²SCAN", "starting_structure": "a calculated one from the Alexandria database"}, "values": {"mean_charges_e": {"Y": 1.48, "Cu": -1.5, "Al": -1.39}, "charges_of_unlike_sites_e": {"Y1": 1.51, "Y2": 1.52, "Y3": 1.43}, "mean_basin_volumes_Å3": {"Y": 16.9, "Cu": 25.0, "Al": 29.0}}, "ground_state": {"method": "r²SCAN", "program": "our DFT code", "energy_above_hull_meV_per_atom": 28, "magnetic_order": "none"}, "run_times": {"this_property": ["Our DFT code, r²SCAN single point with Bader charges (10 atoms, 392 k-points): 43 s on 4 vCPUs (AMD EPYC)."]}}